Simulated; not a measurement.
{"formula": "MgO2", "space_group": "Pa-3", "property": "vacancy", "of": {"defect": "O vacancy", "charge": 0}, "method": {"name": "r²SCAN supercell, relaxed in a fixed cell", "program": "dft", "known_error": "In 25 pure metals the vacancy's energy was 0.3 eV from the measured one on average and up to 1.1 eV off, and O's in twelve oxides 0.8 eV and up to 1.9; no alloy or metallic compound was checked, and of magnetic compounds only two oxides, whose O vacancies were 0.3 and 0.9 eV too high."}, "notes": ["It is in a supercell of 108 atoms that repeats every 10.8 Å.", "Only the neutral defect was calculated, though in a crystal with a gap a charged one may cost less.", "The remaining notes are on the crystal's structure and ground state.", "The gap in r²SCAN is typically 20 to 30% too narrow, by our tests."], "caution": "Some of these results are doubtful; see the notes after them.", "structure": {"cell": {"a": 4.834}, "sites": [["Mg", "4a", 0, 0, 0], ["O", "8c", 0.4112, 0.4112, 0.4112]], "relaxed_in": "r²SCAN", "starting_structure": "a calculated one from the Materials Project"}, "values": {"formation_energy_with_its_atom_put_in_its_element_eV": 1.04, "the_same_with_no_atom_moved_eV": 2.03, "element_as": "O₂ molecules", "change_of_net_moment_muB": 0.0}, "ground_state": {"method": "r²SCAN", "program": "dft", "energy_above_hull_meV_per_atom": 121, "magnetic_order": "none"}, "notes_on_the_results": {"notes": ["Relaxing moves the nearest atom, O, by 0.73 Å inwards. The distances that shorten by 0.4 Å or more, to under 3.6 Å, are 3 Mg–O from 2.91 to 2.33 Å and 6 O–O from 4.12 to 3.45 Å.", "The crystal's gap in r²SCAN is 4.69 eV, and the vacancy leaves no level deep in it, and no free electrons or holes.", "A learned potential (PET-OMat) gave DFT its first guess, and found no other low minimum by pushing the atoms around this vacancy. From the undistorted crystal, DFT reached the same energy.", "The crystal lies above a mixture that has elemental O, so O's chemical potential in it may be above the element's, which would raise the energy by as much."]}, "run_times": {"this_property": ["The learned potential PET-OMat, relaxations of a supercell with a vacancy (107 atoms, 1 defect position): 46 s on 16 vCPUs (AMD EPYC).", "r²SCAN relaxation in a fixed cell, 3 runs (9 k-points): from 38 s (107 atoms, 4 steps) to 56 s (107 atoms, 6 steps) on 16 vCPUs (AMD EPYC), summing to 2.2 min.", "r²SCAN single point, 6 runs (107 atoms): from 30 s (9 k-points) to 2.9 min (9 k-points, spin-polarised) on 16 vCPUs, summing to 7.5 min.", "r²SCAN single point, 2 runs (12 atoms): 4 s (81 k-points) and 19 s (243 k-points) on 4 vCPUs (AMD EPYC).", "Together these used 2.8 vCPU-hours.", "Its runs, timed or not, include those on the perfect crystal, but not any shared ones behind its element's energy."]}}